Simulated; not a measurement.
{"material": "amorphous SiO₂/largely crystalline HfO₂ with an oxide layer of 50% Ga and 50% Gd", "family": "dipole layers between amorphous silica and largely crystalline hafnia", "design": {"dopant": "Ga", "codopant": "Gd", "share": 50}, "added_cations_1e14_per_cm2": {"Ga": 3.63, "Gd": 3.63}, "method": "Learned potentials made this structure. NEP89 quenched the two films, and PET-MAD relaxed them, and then, with every mass set to 25 u, melted the middle of the stack at 5000 K, held it at 3200 K for 4.5 ps, cooled it to 1400 K in 9 ps and then to 100 K, and relaxed it. r²SCAN in VASP at 420 eV (PAW, Γ point, dipole correction) then relaxed it for up to 12 steps, towards 0.12 eV/Å. Atoms tagged 0 stayed where the potentials put them, and those tagged 2 moved as one body. A threshold shift is the vacuum step of a blank, which is the same stack with a layer of HfO₂, less this stack's. The learned potential is poor for open 4f shells, so it melted Y in place of Gd, and only the DFT relaxation tells the two apart. There Gd is trivalent, with its 4f electrons held in the core, so their levels are left out of the gap. Our DFT code has no PAW file of Eu, Gd or Yb with 4f in the core, so VASP calculated these cells. The undoped ones are our DFT code's.", "check_against_measurements": "This method missed its check: for six elements, differences between mean shifts were 0.32 V off, where 0.25 was allowed and predicting no change gives 0.44. That supports a large change's direction, and not its size. The other quantities are unchecked. No measured shift was compared for Ga. Measured with Gd alone, in other stacks: about −0.35 V from a cap of unknown dose, though +0.11 V without the gate's silicon overlayer (Caraveo-Frescas et al., Applied Physics Letters, 2012).", "limits": "There is no silicon channel, gate metal or fixed charge, and the layer was put at the interface by hand. The potentials have no explicit long-range electrostatics. PET-MAD's energies favour large dipoles more than r²SCAN's do, so it probably exaggerates differences between layers. The slab's free faces can set its gap. The melt's height is fixed by an assumed volume for each oxide, which the added thickness mostly repeats.", "note": "This is one small glass. Its step scatters from glass to glass by 0.6 to 1.2 V, depending on the layer, so only the mean of many is a prediction. A state's shares are of its weight inside VASP's PAW spheres, and another division would give other shares.", "zero_of_the_shifts": "The blank only adds HfO₂ to HfO₂, which should shift nothing, yet its vacuum step lies 0.26 ± 0.05 V from that of the stack with no layer, for an unknown cause. So the zero of these shifts is unsure by about that much, and those from the blank were mostly more negative than the measured ones. This layer's mean shift is negative from the blank and positive from the stack with no layer, so the calculation doesn't show which way it moves a threshold.", "threshold_shift_of_all_cells_V": {"mean": -0.247, "standard_error": 0.072, "cells": 127, "mean_from_the_stack_with_no_layer": 0.017}, "r2SCAN": {"vacuum_step_hafnia_less_silica_eV": -2.078, "slab_gap_eV": 3.948, "highest_filled_state_shares": {"O": 0.93, "Si": 0.0, "Hf": 0.04, "Gd": 0.02, "Ga": 0.0}, "lowest_empty_state_shares": {"O": 0.16, "Si": 0.0, "Hf": 0.78, "Gd": 0.0, "Ga": 0.05}, "threshold_shift_V": 1.071, "largest_force_left_eV_per_angstrom": 0.14, "dopants": {"Ga": {"effective_coordination_number": 4.12, "oxygen_bond_angstrom": 1.873, "share_of_its_oxygens_on_Si": 0.5, "share_of_its_oxygens_on_Hf": 0.56}, "Gd": {"effective_coordination_number": 5.49, "oxygen_bond_angstrom": 2.305, "share_of_its_oxygens_on_Si": 0.26, "share_of_its_oxygens_on_Hf": 0.79}}, "Si_O_Si_bridges": 42, "oxygens_on_one_Si": 12, "O_O_bonds": 0}, "structure_from_the_learned_potentials": {"cell_angstrom": [10.5, 10.5, 29.0], "elements": "O Si O Si O O O O O O Si O Si O O O O Si O Si O O O Si O O Si O O O O Si Si Si O O Si O Si O O O O O O O Si Si Si O Si O Si Si O Si O O O O Si O Si Si O O O O O O Si O O Hf O O Hf Hf Hf Hf O Hf O O Hf O Hf Hf Hf Hf O Hf O O O Hf O O Hf Hf O O O O O O O O O O O Hf Hf O O O O O Hf O Hf Hf O Hf Hf O O O Hf O O O O O O O Hf O O O O O O O O O O Gd Gd O Ga O Ga Ga O O O Gd O Ga O Gd O O", "tags": "01110011101001001010010001100110000011100011000111010000011110111111101121121222211212222111122112211222212212121121222121121112222112111112121111111111111111111111", "positions_angstrom": [[3.092, 1.121, 7.655], [1.024, 8.901, 13.709], [5.55, 5.78, 9.453], [4.945, 8.143, 12.401], [2.183, 6.984, 5.864], [3.866, 6.94, 7.904], [1.738, 2.254, 9.6], [9.809, 8.536, 9.468], [2.719, 0.5, 12.521], [9.058, 6.115, 8.573], [2.49, 9.807, 11.35], [5.565, 9.463, 7.497], [1.804, 0.98, 8.62], [0.345, 6.367, 10.648], [3.583, 2.873, 5.841], [0.832, 9.074, 6.502], [5.844, 9.324, 13.148], [8.568, 6.41, 7.063], [2.107, 10.287, 9.826], [7.041, 9.083, 8.058], [3.903, 4.361, 8.138], [9.045, 0.621, 9.824], [1.005, 6.893, 8.175], [4.42, 4.039, 6.624], [9.868, 6.897, 6.173], [7.554, 5.299, 11.522], [5.32, 3.752, 12.963], [9.535, 0.22, 5.494], [8.294, 2.97, 8.124], [0.578, 1.86, 12.084], [3.856, 8.921, 11.458], [8.001, 0.454, 6.027], [0.483, 0.132, 6.229], [3.167, 1.306, 6.05], [6.786, 10.088, 5.289], [8.024, 4.979, 6.44], [1.701, 5.708, 11.25], [3.891, 3.872, 13.696], [7.746, 5.183, 13.171], [7.524, 7.674, 7.304], [7.779, 2.079, 5.848], [0.487, 0.898, 7.676], [7.244, 9.106, 9.641], [8.548, 3.755, 13.508], [7.997, 10.326, 7.556], [5.934, 3.531, 6.83], [3.774, 6.914, 6.26], [8.609, 2.237, 9.613], [0.794, 2.823, 10.778], [4.375, 7.334, 13.693], [7.532, 3.424, 6.772], [5.944, 2.298, 13.016], [3.947, 5.738, 9.011], [5.308, 9.598, 5.9], [4.627, 8.132, 5.548], [0.841, 7.464, 6.652], [4.285, 0.281, 5.482], [7.488, 2.424, 10.752], [5.843, 7.164, 11.543], [1.317, 8.934, 12.088], [1.464, 1.262, 13.3], [4.343, 5.45, 5.796], [10.276, 6.98, 9.271], [6.058, 5.66, 10.97], [9.884, 3.116, 10.097], [8.22, 9.081, 15.002], [1.501, 4.121, 11.353], [2.932, 5.973, 10.212], [7.793, 1.653, 15.743], [1.712, 0.873, 5.417], [8.737, 9.544, 10.209], [6.235, 4.864, 13.736], [3.594, 3.256, 21.704], [3.377, 3.13, 15.666], [7.582, 5.324, 16.155], [8.795, 8.502, 23.659], [0.893, 8.759, 18.435], [10.092, 3.251, 23.287], [2.18, 8.504, 22.186], [4.844, 3.252, 23.288], [6.315, 10.252, 21.896], [8.832, 7.023, 15.759], [7.963, 5.188, 19.877], [8.844, 6.751, 21.701], [8.629, 10.1, 19.597], [8.795, 1.504, 23.658], [10.092, 6.751, 23.286], [10.093, 10.251, 23.288], [7.429, 1.502, 22.183], [9.149, 0.379, 15.241], [2.278, 8.537, 20.083], [3.64, 3.235, 19.5], [5.346, 4.086, 19.294], [8.844, 10.25, 21.701], [3.546, 8.504, 23.662], [6.236, 4.886, 17.639], [8.388, 0.731, 13.377], [3.545, 5.008, 23.663], [2.179, 5.005, 22.187], [3.51, 6.888, 19.416], [10.404, 1.609, 16.356], [0.736, 5.002, 23.709], [3.545, 1.505, 23.661], [8.795, 5.003, 23.66], [1.067, 6.754, 21.898], [2.89, 5.243, 15.498], [8.846, 3.252, 21.7], [5.988, 8.501, 23.707], [10.376, 8.219, 16.832], [6.317, 3.251, 21.898], [5.133, 6.578, 18.138], [4.843, 10.251, 23.288], [6.232, 8.464, 18.094], [7.383, 8.443, 20.062], [5.988, 1.501, 23.71], [0.04, 7.797, 14.274], [1.066, 3.252, 21.9], [1.066, 10.254, 21.899], [7.43, 5.002, 22.183], [7.872, 1.473, 20.084], [2.179, 1.503, 22.187], [8.623, 3.267, 19.564], [7.864, 7.241, 17.764], [7.429, 8.502, 22.184], [3.546, 10.381, 19.554], [10.352, 0.119, 18.794], [10.186, 5.544, 15.981], [3.594, 10.253, 21.703], [4.843, 6.751, 23.287], [6.316, 6.751, 21.896], [3.595, 6.755, 21.703], [9.882, 8.231, 19.632], [7.396, 10.205, 18.048], [0.737, 8.502, 23.711], [4.717, 8.731, 19.422], [2.295, 1.565, 20.039], [1.021, 1.634, 18.027], [10.371, 3.083, 18.802], [4.356, 1.338, 15.618], [0.737, 1.501, 23.711], [2.222, 7.222, 17.918], [5.988, 5.001, 23.709], [2.253, 10.329, 17.974], [5.052, 4.496, 11.535], [0.505, 0.024, 13.98], [8.273, 6.512, 13.858], [1.927, 2.208, 14.483], [6.055, 1.412, 17.104], [4.267, 9.828, 14.856], [4.733, 1.352, 18.977], [8.543, 6.953, 19.64], [5.357, 9.412, 16.603], [7.723, 2.248, 12.56], [3.455, 5.724, 13.802], [5.159, 3.64, 16.578], [2.329, 8.795, 14.702], [2.606, 2.914, 17.614], [1.456, 6.838, 15.842], [2.723, 5.044, 19.947], [7.707, 9.417, 13.201], [8.701, 9.123, 11.752], [8.947, 3.657, 15.944], [7.621, 3.269, 17.84], [2.068, 6.204, 12.727]]}, "structure_after_r2SCAN": {"cell_angstrom": [10.5, 10.5, 29.0], "elements": "O Si O Si O O O O O O Si O Si O O O O Si O Si O O O Si O O Si O O O O Si Si Si O O Si O Si O O O O O O O Si Si Si O Si O Si Si O Si O O O O Si O Si Si O O O O O O Si O O Hf O O Hf Hf Hf Hf O Hf O O Hf O Hf Hf Hf Hf O Hf O O O Hf O O Hf Hf O O O O O O O O O O O Hf Hf O O O O O Hf O Hf Hf O Hf Hf O O O Hf O O O O O O O Hf O O O O O O O O O O Gd Gd O Ga O Ga Ga O O O Gd O Ga O Gd O O", "tags": "01110011101001001010010001100110000011100011000111010000011110111111101121121222211212222111122112211222212212121121222121121112222112111112121111111111111111111111", "positions_angstrom": [[3.092, 1.121, 7.655], [0.809, 9.2, 13.639], [5.562, 5.841, 9.388], [4.887, 8.346, 12.346], [2.183, 6.984, 5.864], [3.866, 6.94, 7.904], [1.73, 2.3, 9.556], [9.798, 8.586, 9.454], [2.571, 0.694, 12.518], [9.058, 6.115, 8.573], [2.363, 9.963, 11.353], [5.565, 9.463, 7.497], [1.804, 0.98, 8.62], [0.305, 6.416, 10.628], [3.583, 2.873, 5.841], [0.832, 9.074, 6.502], [5.767, 9.606, 12.944], [8.568, 6.41, 7.063], [2.062, 10.334, 9.805], [7.041, 9.083, 8.058], [3.903, 4.361, 8.138], [9.032, 0.717, 9.79], [1.005, 6.893, 8.175], [4.42, 4.039, 6.624], [9.868, 6.897, 6.173], [7.517, 5.538, 11.479], [5.214, 3.996, 12.962], [9.535, 0.22, 5.494], [8.294, 2.97, 8.124], [0.414, 1.966, 11.933], [3.709, 9.086, 11.495], [8.001, 0.454, 6.027], [0.483, 0.132, 6.229], [3.167, 1.306, 6.05], [6.786, 10.088, 5.289], [8.024, 4.979, 6.44], [1.675, 5.792, 11.212], [3.774, 4.219, 13.652], [7.65, 5.475, 13.127], [7.524, 7.674, 7.304], [7.779, 2.079, 5.848], [0.487, 0.898, 7.676], [7.253, 9.143, 9.643], [8.454, 4.073, 13.532], [7.997, 10.326, 7.556], [5.934, 3.531, 6.83], [3.774, 6.914, 6.26], [8.608, 2.33, 9.618], [0.77, 2.946, 10.675], [4.354, 7.631, 13.706], [7.532, 3.424, 6.772], [5.858, 2.547, 13.096], [3.947, 5.738, 9.011], [5.308, 9.598, 5.9], [4.627, 8.132, 5.548], [0.841, 7.464, 6.652], [4.285, 0.281, 5.482], [7.507, 2.563, 10.775], [5.666, 7.297, 11.461], [1.116, 9.178, 12.033], [1.261, 1.501, 13.212], [4.343, 5.45, 5.796], [10.255, 7.022, 9.25], [6.013, 5.805, 10.916], [9.881, 3.275, 9.983], [7.902, 9.419, 14.92], [1.5, 4.199, 11.337], [2.93, 6.013, 10.196], [7.647, 2.0, 15.772], [1.712, 0.873, 5.417], [8.747, 9.639, 10.175], [6.132, 5.147, 13.669], [3.104, 3.938, 21.497], [3.028, 3.538, 15.517], [7.253, 5.85, 16.09], [8.304, 9.185, 23.451], [0.462, 9.439, 18.234], [9.601, 3.934, 23.079], [1.69, 9.186, 21.978], [4.353, 3.934, 23.081], [5.825, 10.934, 21.689], [8.505, 7.498, 15.649], [7.511, 5.818, 19.693], [8.353, 7.433, 21.494], [8.194, 10.74, 19.423], [8.304, 2.187, 23.451], [9.601, 7.433, 23.079], [9.602, 10.933, 23.08], [6.938, 2.184, 21.976], [8.964, 0.664, 15.298], [1.84, 9.218, 19.906], [3.203, 3.891, 19.311], [4.881, 4.765, 19.122], [8.353, 10.933, 21.494], [3.055, 9.187, 23.455], [5.786, 5.46, 17.436], [8.294, 1.021, 13.412], [3.055, 5.691, 23.455], [1.689, 5.687, 21.98], [3.081, 7.546, 19.252], [10.236, 2.063, 16.159], [0.245, 5.684, 23.502], [3.055, 2.187, 23.454], [8.305, 5.686, 23.452], [0.576, 7.436, 21.69], [2.6, 5.622, 15.392], [8.355, 3.934, 21.493], [5.498, 9.183, 23.499], [9.962, 9.088, 16.583], [5.826, 3.934, 21.69], [4.69, 7.187, 17.96], [4.352, 10.933, 23.08], [5.813, 9.027, 17.902], [6.937, 9.088, 19.89], [5.497, 2.184, 23.502], [-0.201, 8.119, 14.201], [0.576, 3.934, 21.692], [0.576, 10.936, 21.691], [6.939, 5.684, 21.976], [7.415, 2.12, 19.892], [1.688, 2.186, 21.98], [8.149, 3.905, 19.374], [7.474, 7.846, 17.61], [6.938, 9.185, 21.976], [3.118, 11.026, 19.384], [9.922, 0.787, 18.668], [9.867, 6.092, 16.084], [3.104, 10.935, 21.496], [4.352, 7.433, 23.08], [5.825, 7.434, 21.689], [3.104, 7.437, 21.495], [9.438, 8.892, 19.407], [6.971, 10.763, 17.902], [0.247, 9.184, 23.503], [4.274, 9.392, 19.187], [1.818, 2.233, 19.853], [0.636, 2.245, 17.889], [9.786, 3.708, 18.374], [4.039, 1.798, 15.479], [0.247, 2.184, 23.503], [1.754, 7.856, 17.816], [5.497, 5.683, 23.501], [1.836, 10.973, 17.819], [5.046, 4.602, 11.466], [0.332, 0.306, 13.958], [8.096, 6.85, 13.778], [1.695, 2.578, 14.285], [5.725, 1.96, 16.948], [4.052, 10.307, 14.529], [4.28, 2.011, 18.841], [8.106, 7.595, 19.445], [5.04, 9.902, 16.358], [7.651, 2.539, 12.59], [3.361, 6.086, 13.772], [4.781, 4.155, 16.406], [2.158, 9.077, 14.57], [2.2, 3.512, 17.456], [1.199, 7.233, 15.776], [2.263, 5.708, 19.76], [7.618, 9.735, 13.094], [8.715, 9.344, 11.749], [8.693, 4.09, 16.005], [7.094, 3.826, 17.715], [2.001, 6.432, 12.636]]}, "run_times": ["melt and quench of 2 cells with the learned potential PET-MAD, 64 runs (164 atoms): 2,057 to 6,006 s each on 4 vCPUs (AMD EPYC, Intel Xeon).", "r²SCAN relaxation in VASP, 128 runs (164 atoms): 803 to 10,857 s each on 16 vCPUs (AMD EPYC, Intel Xeon).", "HSE06 single point in VASP, 4 runs (164 atoms): 1,574 to 2,315 s each on 16 vCPUs (AMD EPYC, Intel Xeon)."]}